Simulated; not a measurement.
{"formula": "V5W3O20", "space_group": "P1", "property": "magnetic ordering temperature, exchange couplings and magnons", "method": {"name": "r²SCAN+U (U = 1 eV on V and 3 eV on W) fit to collinear orders' energies, with a classical Monte Carlo", "program": "The DFT code and UppASD 6.0.2", "known_error": "On oxides and fluorides with a U it was mostly too low, and came within a quarter of the measured ordering temperature for 7 of 9 in our first test but only 1 of 11 in a second, where it gave 0.1 to 2 times the measured one, and it was far too high for a ferromagnetic iodide."}, "notes": ["These values belong to the calculated collinear order, which may well not be the real one, and another order would have others.", "The couplings are from the energies of collinear orders, with the relaxed crystal held. 23 runs were made, in cells of up to 56 atoms. The k-meshes have 30 to 60 points.", "The Curie–Weiss temperature is much rougher than an ordering temperature, and can have the wrong sign where couplings compete.", "A coupling's neighbours are the number of such pairs that an atom of its first site has, on average.", "With the same couplings, quantum spins S would have mean-field and Curie–Weiss temperatures (S + 1)/S times as large as these classical ones.", "With a U the couplings and magnons may still be too strong. Classical spins order too low, which can hide that in the temperature.", "An element's sites are numbered as they come in the structure.", "The values leave out spin–orbit coupling.", "The remaining notes are on the crystal's structure and ground state.", "r²SCAN+U can choose the wrong magnetic order, or give one to a crystal that really has none.", "A U can give moments to a compound with one d electron that really has none, as it does the metal SrVO₃, and VO₂, whose ions really pair."], "caution": "Some of these results are doubtful; see the notes after them.", "values": {"curie_temperature_K": 9.0, "mean_field_temperature_K": 17, "curie_weiss_temperature_K": 17, "model_keeps_the_order": true, "magnon_bandwidth_meV": 15, "spin_wave_stiffness_meV_Å2": 20, "exchange_stiffness_pJ_per_m": 0.07, "mean_spins_with_what_they_induce_μB": {"V2": 1.0, "V3": 1.0, "V5": 1.0}, "chief_couplings": [{"pair": "V3–V5", "distance_Å": 3.1, "neighbours": 1, "J_meV": 1.75}, {"pair": "V3–V5", "distance_Å": 4.36, "neighbours": 1, "J_meV": -0.08}, {"pair": "V2–V2", "distance_Å": 3.94, "neighbours": 2, "J_meV": 0.27}, {"pair": "V2–V5", "distance_Å": 5.3, "neighbours": 1, "J_meV": 1.29}, {"pair": "V2–V5", "distance_Å": 5.33, "neighbours": 1, "J_meV": 1.23}, {"pair": "V2–V5", "distance_Å": 6.21, "neighbours": 2, "J_meV": 0.08}, {"pair": "V2–V3", "distance_Å": 6.31, "neighbours": 1, "J_meV": 0.59}, {"pair": "V2–V3", "distance_Å": 6.39, "neighbours": 1, "J_meV": 0.51}, {"pair": "V3–V3", "distance_Å": 7.43, "neighbours": 2, "J_meV": 0.69}]}, "structure": {"cell": {"a": 3.942, "b": 7.429, "c": 12.673, "alpha": 73.14, "beta": 89.31, "gamma": 89.91}, "sites": [["V", "1a", 0, 0, 0], ["V", "1a", 0.0118, 0.5112, 0.9829], ["V", "1a", 0.0206, 0.0081, 0.4862], ["V", "1a", 0.8245, 0.3417, 0.8028], ["V", "1a", 0.8318, 0.8564, 0.2914], ["W", "1a", 0.8414, 0.8564, 0.7863], ["W", "1a", 0.8494, 0.3599, 0.2839], ["W", "1a", 0.9937, 0.5047, 0.5007], ["O", "1a", 0.3986, 0.8546, 0.7892], ["O", "1a", 0.4048, 0.3576, 0.2916], ["O", "1a", 0.4067, 0.0088, 0.9874], ["O", "1a", 0.4238, 0.3529, 0.7936], ["O", "1a", 0.4251, 0.857, 0.29], ["O", "1a", 0.4179, 0.507, 0.9887], ["O", "1a", 0.4264, 0.0067, 0.4909], ["O", "1a", 0.438, 0.5054, 0.4963], ["O", "1a", 0.9097, 0.0988, 0.8083], ["O", "1a", 0.9094, 0.2671, 0.9533], ["O", "1a", 0.915, 0.5886, 0.8207], ["O", "1a", 0.9122, 0.4328, 0.1404], ["O", "1a", 0.9168, 0.7842, 0.9524], ["O", "1a", 0.9157, 0.9225, 0.6413], ["O", "1a", 0.9227, 0.7666, 0.4573], ["O", "1a", 0.9228, 0.2787, 0.4628], ["O", "1a", 0.9239, 0.5837, 0.3253], ["O", "1a", 0.9273, 0.4377, 0.6468], ["O", "1a", 0.9268, 0.9329, 0.1365], ["O", "1a", 0.926, 0.0974, 0.3239]], "relaxed_in": "r²SCAN+U (U = 1 eV on V and 3 eV on W)", "starting_structure": "a calculated one from the Alexandria database"}, "ground_state": {"method": "r²SCAN+U", "program": "dft", "energy_above_hull_meV_per_atom": 26, "magnetic_order": "ferromagnetic", "kind_of_order_is_decided_in_this_method": false}, "notes_on_the_results": {"notes": ["They are fitted to E = −Σ J e·e over pairs of unit vectors, so a positive J favours parallel spins. There are 16 couplings, out to 7.4 Å, which take in those of longer bonds. Of the couplings, 6 are too small to tell from none, and taken as none. The fit has no separate term for 3 bonds within that reach. The fit misses the energies by 0.05 meV per spin, where those energies span 3.2 meV per spin. So large a misfit could hide weak couplings that matter, so the results are rough.", "All of one atom's couplings add up to: V2 +4.33, V3 +4.16, V5 +4.37 meV.", "In the model this order is stable against every small turn, so no spiral, canting or other order lies lower.", "The magnons are from linear spin-wave theory without anisotropy. Their stiffness is the geometric mean of three principal values that run from 3.6 to 55 meV Å².", "The remaining notes are on the crystal's structure and ground state.", "The magnetic order is undecided, since the lowest states are too close to rank with confidence.", "The gap depends on the order: in r²SCAN+U and on the same k-points, another state, with opposed spins and no net moment, has a gap that is 0.13 eV wider."]}, "run_times": {"this_property": ["r²SCAN+U single point, 23 runs (spin-polarised): from 37 s (28 atoms, 60 k-points) to 1.9 min (56 atoms, 30 k-points) on 16 vCPUs (AMD EPYC), summing to 30 min.", "UppASD, classical Heisenberg Monte Carlo temperature scan with the model's ground state and spin waves (3 spins and 10 couplings per cell, supercells of some thousands of spins): 28 s on 16 vCPUs (AMD EPYC).", "Together these used 8.1 vCPU-hours."]}}